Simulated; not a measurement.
{"formula": "K(HF)(H2PO4)", "space_group": "P2_1/c", "property": "Seebeck coefficient against doping and temperature", "of": {"carriers": "electrons"}, "method": {"name": "Boltzmann equation at a constant relaxation time, on HSE06's bands with spin–orbit coupling, as our own script fitted them to its levels and r²SCAN's", "program": "The DFT code and BoltzTraP2 26.3.1", "known_error": "In our only tests with gaps over 1 eV in r²SCAN, on three oxides and TiCoSb, whose gaps reach 2.2 eV, it fell short of all 14 measured coefficients, typically by a third. Our checks add no k-points between the lines that a note describes, so a value can occasionally be off by several times what they show, above all where many bands cross near an edge, as in a supercell."}, "notes": ["Each mass is that of one parabolic band with as many electrons and the same conductivity or Seebeck coefficient.", "The values without an axis are for grains of all orientations side by side. In so low a symmetry the axes are the conductivity's principal ones, which are found anew at each doping and temperature.", "While one sign of carrier conducts, the coefficient depends on how the relaxation time changes with energy, and not on its length. The second set of values has scattering in proportion to the density of states, which in doped crystals missed measurements by more, nearly always falling short, and sometimes had the wrong sign.", "The highest power factor is sought among the dopings of 10¹⁷ to 10²¹ per cm³ that give the coefficient the carriers' own sign, and leave the Fermi level within 0.5 eV of the gap.", "Doping only moves the Fermi level in the static crystal's bands, which is crude at 10²¹ per cm³. Phonon drag and polarons are left out, and whether the crystal can be so doped or so heated isn't calculated.", "The remaining notes are on the crystal's structure and ground state.", "The gap in r²SCAN is typically 20 to 30% too narrow, by our tests."], "values": {"net_doping_per_cm3": [1e+18, 1e+19, 1e+20, 1e+21], "seebeck_coefficient_microvolt_per_K": {"300 K": [-411, -219, -71, null], "600 K": [-500, -305, -129, null], "900 K": [-554, -357, -171, null]}, "seebeck_coefficient_with_scattering_by_density_of_states_microvolt_per_K": {"300 K": [-367, -179, -48, null], "600 K": [-455, -260, -94, null], "900 K": [-506, -310, -131, null]}, "seebeck_coefficient_by_axis_microvolt_per_K": {"best conducting": {"300 K": [-411, null, -71, null], "600 K": [-500, -304, -128, null], "900 K": [-553, -356, -171, null]}, "second": {"300 K": [-411, -219, -72, null], "600 K": [-501, -305, -129, null], "900 K": [-554, -357, -172, null]}, "third": {"300 K": [-411, -219, -72, null], "600 K": [-500, -305, -129, null], "900 K": [-553, -356, -171, null]}}, "conductivity_over_relaxation_time_1e18_per_ohm_m_s": {"300 K": [0.053, 0.53, 5.2, null], "600 K": [0.052, 0.52, 5.1, null], "900 K": [0.051, 0.51, 5.1, null]}, "conductivity_over_relaxation_time_by_axis_1e18_per_ohm_m_s": {"best conducting": {"300 K": [0.055, null, 5.4, null], "600 K": [0.054, 0.54, 5.3, null], "900 K": [0.053, 0.53, 5.2, null]}, "second": {"300 K": [0.053, 0.53, 5.2, null], "600 K": [0.053, 0.52, 5.2, null], "900 K": [0.052, 0.52, 5.1, null]}, "third": {"300 K": [0.051, 0.51, 5.0, null], "600 K": [0.05, 0.5, 4.9, null], "900 K": [0.049, 0.49, 4.8, null]}}, "fermi_level_above_the_conduction_band_bottom_eV": {"300 K": [-0.06, 0.01, 0.14, null], "600 K": [-0.17, -0.05, 0.13, null], "900 K": [-0.3, -0.12, 0.1, null]}, "conductivity_mass_in_electron_masses": {"300 K": [0.53, 0.53, 0.54, null], "600 K": [0.54, 0.54, 0.55, null], "900 K": [0.55, 0.55, 0.56, null]}, "seebeck_mass_in_electron_masses": {"300 K": [0.53, 0.53, 0.53, null], "600 K": [0.53, 0.53, 0.53, null], "900 K": [0.53, 0.53, 0.54, null]}, "highest_power_factor_over_relaxation_time_1e10_W_per_m_K2_s": {"300 K": 3.0, "600 K": 8.5, "900 K": 15}, "doping_at_that_power_factor_per_cm3": {"300 K": 3e+19, "600 K": 9e+19, "900 K": 2e+20}, "seebeck_coefficient_at_that_power_factor_microvolt_per_K": {"300 K": -135, "600 K": -134, "900 K": -132}, "gap_of_these_bands_eV": 7.79}, "structure": {"cell": {"a": 6.418, "b": 7.573, "c": 9.455, "beta": 101.02}, "sites": [["K", "4e", 0.1519, 0.2263, 0.0474], ["H", "4e", 0.1066, 0.5218, 0.2365], ["H", "4e", 0.3721, 0.6724, 0.4647], ["H", "4e", 0.398, -0.0154, 0.3394], ["P", "4e", 0.3844, 0.7056, 0.1709], ["O", "4e", 0.2009, 0.578, 0.1294], ["O", "4e", 0.3601, 0.6326, 0.564], ["O", "4e", 0.4012, 0.1173, 0.3507], ["O", "4e", 0.4085, 0.7207, 0.8218], ["F", "4e", 0.0351, 0.0286, 0.8164]], "relaxed_in": "r²SCAN", "starting_structure": "a measured one from the Crystallography Open Database"}, "ground_state": {"method": "r²SCAN", "program": "dft", "energy_above_hull_meV_per_atom": 0, "magnetic_order": "none"}, "notes_on_the_results": {"notes": ["The bands are r²SCAN's, corrected by a fit to HSE06's own levels at 36 k-points. Near the edges the fit misses a point that is left out of it by about 2 meV, on average.", "The bands have a gap of 7.79 eV, against a gap of 6.62 eV in r²SCAN with spin–orbit coupling.", "Within 0.3 eV of their bottom, the conduction bands have minima at Γ (one valley).", "The sums count the calculated bands' states within 1.2 eV of the band edges, with BoltzTraP2's limit on the Fermi function's argument (fd._FD_XMAX) set to 60. For the second set, our script finds the mean squared velocity at each energy in bins of 0.005 meV, on up to eight randomly shifted k-meshes.", "BoltzTraP2 interpolated the bands from 330 k-points that symmetry leaves distinct, and misses further points near the edges by about 1 meV. The crystal's lattice planes lie up to 9.3 Å apart, so each k-point near a band edge was put on a line of 12 across the zone, at right angles to those planes. As a check, the sums were repeated with lines of half as many, and with a Fourier series that is smoother from one line to the next, each time with other random shifts. That changes the given tables of Seebeck coefficients and conductivities by 5% or less, with a coefficient's size taken as at least 86 μV/K and at most 500. Any that it changes by over 5%, or doesn't give, is null, as is an axis's coefficient wherever its conductivity is. So is any mass or power factor that rests on one, or itself changes by over 10%, or whose best doping isn't settled.", "A Seebeck coefficient is also null where the Fermi level would lie over 0.5 eV beyond the gap, which wasn't calculated."]}, "run_times": {"this_property": ["r²SCAN+SOC single point with band energies, 4 runs (40 atoms, 24 k-points): from 18 s (bands at 6 k-points) to 86 s (bands at 74 k-points) on 16 vCPUs (Intel Xeon), summing to 3.5 min.", "Gaussian-process model of a hybrid's correction to the bands, 3 runs: 1 to 2 s each on 4 vCPUs (AMD EPYC), summing to 5 s.", "HSE06+SOC single point with band energies, 4 runs (40 atoms, 12 k-points, light settings): from 92 s (bands at 6 k-points) to 2.5 min (bands at 9 k-points) on 32 vCPUs (Intel Xeon), summing to 8.2 min.", "r²SCAN+SOC single point with band energies, 3 runs (40 atoms, 24 k-points): from 3.0 min to 7.5 min (both of those: bands at 75 k-points) on 16 vCPUs (Intel Xeon), summing to 14 min.", "BoltzTraP2, band interpolation and Boltzmann transport, 3 runs (40 atoms, 14 bands): from 36 s (234 irreducible k-points) to 40 s (330 irreducible k-points) on 4 vCPUs (AMD EPYC), summing to 1.9 min.", "BoltzTraP2, band interpolation and search for valleys (40 atoms, 14 bands, 110 irreducible k-points): 4 s on 4 vCPUs (AMD EPYC).", "Together these used 9.1 vCPU-hours."]}}